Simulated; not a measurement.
{"formula": "SmPdIn", "space_group": "P-62m", "property": "optical response and colour of a metal", "method": {"name": "r²SCAN", "program": "our DFT code", "known_error": "In our tests on 21 metals, its reflectance near 633 nm missed the measured one by 4 percentage points in the median, but by 19 to 28 in copper, TiN and AuAl₂, and in an earlier test by 38 in VN."}, "notes": ["The spectrum is that of independent particles, without local fields or spin–orbit coupling. The free electrons' damping isn't calculated, but taken as 0.1 eV. The transitions between bands are smeared by 0.1 eV, and their lifetimes, which would smooth peaks and dips, are left out.", "A reflectance is a flat surface's at normal incidence, and the colour is that of its mirror reflection in daylight. They and ε are means over polarisations. The film is free-standing and has that mean ε, and the sunlight is AM1.5G. The sphere is far smaller than the wavelength, and a value for a range is a mean over photon energy. The dip is the lowest clear local minimum from 390 to 750 nm, and its place is only rough.", "The lowest plasmon is taken as the first energy at which ε₁ rises through zero with an ε₂ under 2, or under 5 if that zero is sharp. The strongest peak of energy loss can lie far higher. Over 8 eV ε₁ often grazes zero, so the plasmon can be many eV wide, and another zero could have counted. Its energy hasn't been tested against measurement."], "caution": "The crystal's structure or ground state is in some doubt; see the notes after the results.", "values": {"unscreened_plasma_energy_of_free_electrons_eV": 3.54, "least_unscreened_plasma_energy_over_polarisations_eV": 2.88, "polarisation_of_plasmon_and_onset": "along c", "lowest_plasmon_eV": 11.92, "interband_onset_eV": null, "reflectance_percent": {"450 nm": 46, "550 nm": 52, "633 nm": 50, "650 nm": 51}, "permittivity_at_633_nm": {"ε1": 1.7, "ε2": 18}, "dip_in_reflectance": {"wavelength_nm": 420, "reflectance_percent": 42}, "interband_ε2": {"0.5 eV": 43, "0.75 eV": 29, "1 eV": 26, "1.25 eV": 25, "1.5 eV": 19, "2 eV": 17, "3 eV": 13, "5 eV": 6.5}, "colour_CIELAB": {"L*": 77, "a*": -4, "b*": 4, "C*": 6}, "sunlight_absorbed_by_an_opaque_piece_percent": 45, "daylight_through_a_10_nm_film_percent": 24, "width_of_hyperbolic_range_eV": 0.0, "absorption_of_a_small_sphere_in_water_um2_per_um3": {"400 to 700 nm": 16, "700 to 1350 nm": 6.4}, "mean_interband_ε2_from_800_to_2500_nm": 27}, "structure": {"cell": {"a": 7.754, "c": 3.892}, "sites": [["Sm", "3f", 0.4101, 0, 0], ["Pd", "1a", 0, 0, 0], ["Pd", "2d", "1/3", "2/3", 0.5], ["In", "3g", 0.7443, 0, 0.5]], "relaxed_in": "r²SCAN", "starting_structure": "a calculated one from the Materials Project"}, "ground_state": {"method": "r²SCAN", "program": "our DFT code", "energy_above_hull_meV_per_atom": 0, "magnetic_order_without_4f_moments": "none"}, "notes_on_the_results": {"notes": ["Our DFT code found the electrons' ground state again for the spectrum, with its own PAW datasets, at the structure that an earlier build had relaxed. The spectrum's ε₁ includes, at each photon energy, the part from the empty bands above those that are summed, and from the atoms' cores where their datasets allow that.", "The free electrons' plasma energy is 3.54 eV (2.9 across c and 4.6 along c). The plasmon is given for light polarised along c, where the crystal conducts best. That polarisation's ε₁ first rises through zero at 1.35 eV, but with an ε₂ of 14 that is too damped to count as a plasmon. The lowest zero that is sharp, or has little loss, is the plasmon at 11.92 eV.", "Up to 8 eV, the mean ε₂ of the transitions between bands has a local peak of 16 at 3.2 eV. For light polarised along c, the ε₂ of the transitions between bands is already over 1 at 0.3 eV, the lowest energy that is looked at, so no onset is given. A clear window, in which it stays under 1 just above the plasmon, is looked for only where the plasmon lies under 5 eV.", "At 633 nm, by axis, ε is 3.5 + 18i across c and −1.7 + 17i along c. Depending on the polarisation, it reflects 49% across c and 53% along c, a contrast of 3 points by the unrounded values.", "Between 0.5 and 5 eV, a small sphere of it in water absorbs with its most prominent peak at 2.76 eV, where its cross-section for each volume is 24 μm² per μm³ and ε is −1.1 + 10i for the polarisation that absorbs most. By 5 eV that cross-section has risen further, to 82. The sphere's plasmon needs ε₁ near −3.5 and a small ε₂.", "From 2.27 eV to 2.80 eV, ε₁ is negative for one polarisation and positive for another, and that is the widest of several such stretches. But to count as hyperbolic it has to be larger in size than ε₂ in both, and no such range is 0.05 eV wide. Within that stretch it comes nearest at 2.48 eV, where ε is −4.3 + 17i across c and 4.1 + 15i along c.", "The 4f electrons of Sm are held in the core, so their absorption is missing.", "The remaining notes are on the crystal's structure and ground state.", "Learned potentials relaxed some other structures of this formula and put them higher, and DFT didn't calculate them, so one may still be lower.", "Sm is calculated as trivalent, with its 4f electrons held in the core, so their moment and levels are left out. For the structure and ground state, its PAW file is pslibrary's, regenerated with an added f projector that was set by agreement with VASP."]}, "run_times": {"this_property": ["Our DFT code, r²SCAN single point with independent-particle optics (9 atoms, 396 k-points, 90 empty bands, k·p interpolation between the k-points): 27 s on 16 vCPUs (Intel Xeon)."]}}